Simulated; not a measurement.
{"formula": "Y5TaRu6", "space_group": "Immm", "property": "optical response and colour of a metal", "method": {"name": "r²SCAN", "program": "dft", "known_error": "In our tests on 21 metals, its reflectance near 633 nm missed the measured one by 4 percentage points in the median, but by 19 to 28 in copper, TiN and AuAl₂, and in an earlier test by 38 in VN."}, "notes": ["The spectrum is that of independent particles, without local fields or spin–orbit coupling. The free electrons' damping isn't calculated, but taken as 0.1 eV. The transitions between bands are smeared by 0.1 eV, and their lifetimes, which would smooth peaks and dips, are left out.", "A reflectance is a flat surface's at normal incidence, and the colour is that of its mirror reflection in daylight. They and ε are means over polarisations. The film is free-standing and has that mean ε, and the sunlight is AM1.5G. The sphere is far smaller than the wavelength, and a value for a range is a mean over photon energy. The dip is the lowest clear local minimum from 390 to 750 nm, and its place is only rough.", "The lowest plasmon is taken as the first energy at which ε₁ rises through zero with an ε₂ under 2, or under 5 if that zero is sharp. The strongest peak of energy loss can lie far higher. Over 8 eV ε₁ often grazes zero, so the plasmon can be many eV wide, and another zero could have counted. Its energy hasn't been tested against measurement."], "structure": {"cell": {"a": 4.73, "b": 6.733, "c": 14.163}, "sites": [["Y", "2a", 0, 0, 0], ["Y", "4i", 0, 0, 0.3327], ["Y", "4j", 0.5, 0, 0.1653], ["Ta", "2d", 0.5, 0, 0.5], ["Ru", "4h", 0, 0.2277, 0.5], ["Ru", "8l", 0, 0.263, 0.1564]], "relaxed_in": "r²SCAN", "starting_structure": "a guess, made by putting other elements into another crystal's structure, and relaxing or resizing it with learned potentials"}, "values": {"unscreened_plasma_energy_of_free_electrons_eV": 5.41, "least_unscreened_plasma_energy_over_polarisations_eV": 5.15, "polarisation_of_plasmon_and_onset": "along b", "lowest_plasmon_eV": 11.92, "interband_onset_eV": null, "reflectance_percent": {"450 nm": 39, "550 nm": 46, "633 nm": 48, "650 nm": 48}, "permittivity_at_633_nm": {"ε1": 1.8, "ε2": 16}, "dip_in_reflectance": {"wavelength_nm": 450, "reflectance_percent": 39}, "interband_ε2": {"0.5 eV": 46, "0.75 eV": 20, "1 eV": 12, "1.25 eV": 16, "1.5 eV": 15, "2 eV": 15, "3 eV": 13, "5 eV": 10}, "colour_CIELAB": {"L*": 73, "a*": 0, "b*": 7, "C*": 7}, "sunlight_absorbed_by_an_opaque_piece_percent": 44, "daylight_through_a_10_nm_film_percent": 31, "width_of_hyperbolic_range_eV": 0.0, "absorption_of_a_small_sphere_in_water_um2_per_um3": {"400 to 700 nm": 15, "700 to 1350 nm": 7.8}, "mean_interband_ε2_from_800_to_2500_nm": 19}, "ground_state": {"method": "r²SCAN", "program": "dft", "energy_above_hull_meV_per_atom": 17, "magnetic_order": "none"}, "notes_on_the_results": {"notes": ["The free electrons' plasma energy is 5.41 eV (5.1 along a, 5.8 along b and 5.2 along c). The plasmon is given for light polarised along b, where the crystal conducts best. That polarisation's ε₁ first rises through zero at 1.80 eV, but with an ε₂ of 16 that is too damped to count as a plasmon. The lowest zero that is sharp, or has little loss, is the plasmon at 11.92 eV.", "Up to 8 eV, the mean ε₂ of the transitions between bands has local peaks of 16 at 1.3 eV and 20 at 3.8 eV. For light polarised along b, the ε₂ of the transitions between bands is already over 1 at 0.3 eV, the lowest energy that is looked at, so no onset is given. A clear window, in which it stays under 1 just above the plasmon, is looked for only where the plasmon lies under 5 eV.", "At 633 nm, depending on the polarisation, it reflects 46% along a, 49% along b and 48% along c, a contrast of 4 points by the unrounded values.", "Between 0.5 and 5 eV, a small sphere of it in water absorbs with its most prominent peak at 2.56 eV, where its cross-section for each volume is 17 μm² per μm³ and ε is 3.2 + 12i for the polarisation that absorbs most. By 5 eV that cross-section has risen further, to 51. The sphere's plasmon needs ε₁ near −3.5 and a small ε₂.", "From 1.60 eV to 1.79 eV, ε₁ is negative for one polarisation and positive for another, and that is the widest of several such stretches. But to count as hyperbolic it has to be larger in size than ε₂ in both, and no such range is 0.05 eV wide. Within that stretch it comes nearest at 1.66 eV, where ε is −0.48 + 15i along a, −2.0 + 18i along b and 1.7 + 15i along c."]}, "run_times": {"this_property": ["r²SCAN single point with independent-particle optics (12 atoms, 243 k-points, 210 bands, k·p interpolation between the k-points): 3.8 min on 4 vCPUs (AMD EPYC)."]}}